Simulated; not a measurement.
{"formula": "Ba2SmInSe5", "space_group": "Cmc2_1", "property": "Bader charges", "method": {"name": "r²SCAN+rVV10, with Bader's analysis of the density", "program": "our DFT code", "known_error": "In our tests on ten compounds of lanthanides with 4f in the core, our DFT code's charge on the lanthanide was 0.03 to 0.08 e higher than VASP's, and no other element's differed by more."}, "notes": ["Sites are numbered by element in the order of the structure's list, and are given only where an element's atoms differ by 0.05 e or more.", "A Bader charge is not an oxidation state: in a salt it's usually smaller, and in an alloy it also counts how the atoms share the space.", "Our own script averages the atoms' charges, and gives any maximum of the density on a bond between two like atoms of a non-metal or metalloid to those atoms.", "The remaining notes are on the crystal's structure and ground state.", "Sm is calculated as trivalent, with its 4f electrons held in the core, so their moment and levels are left out. Its PAW file is pslibrary's, regenerated with an added f projector that was set by agreement with VASP.", "Sm's empty 4f level may really lie below the conduction band, and narrow the gap.", "The gap in r²SCAN+rVV10 is typically 20 to 30% too narrow, by our tests."], "structure": {"cell": {"a": 4.302, "b": 18.905, "c": 13.325}, "sites": [["Ba", "4a", 0, 0.1164, 0], ["Ba", "4a", 0, 0.1312, 0.3675], ["Sm", "4a", 0, 0.211, 0.6646], ["In", "4a", 0, 0.4486, 0.2449], ["Se", "4a", 0, 0.0481, 0.6322], ["Se", "4a", 0, 0.2909, 0.021], ["Se", "4a", 0, 0.3143, 0.3158], ["Se", "4a", 0, 0.3588, 0.6813], ["Se", "4a", 0, 0.4948, 0.9166]], "relaxed_in": "r²SCAN+rVV10", "starting_structure": "a measured one from the Crystallography Open Database"}, "values": {"mean_charges_e": {"Ba": 1.46, "Sm": 1.86, "In": 1.09, "Se": -1.17}, "charges_of_unlike_sites_e": {"Se1": -0.92, "Se2": -1.3, "Se3": -1.23, "Se4": -1.33, "Se5": -1.08}, "mean_basin_volumes_Å3": {"Ba": 27.0, "Sm": 18.8, "In": 20.1, "Se": 35.6}}, "ground_state": {"method": "r²SCAN+rVV10", "program": "our DFT code", "energy_above_hull_meV_per_atom": 0, "magnetic_order_without_4f_moments": "none"}, "run_times": {"this_property": ["Our DFT code, r²SCAN+rVV10 single point with Bader charges (18 atoms, 80 k-points): 33 s on 16 vCPUs (AMD EPYC)."]}}